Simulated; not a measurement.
{"film": "amorphous In–Zn oxide (In:Zn = 5:1)", "defect": "one H in an oxygen vacancy", "method": "Plane-wave PAW DFT in VASP 6.6.1, with the potentials In_d, Ga_d_GW, Zn, O and H, at 450 eV, in a periodic amorphous cell of about 72 metal atoms, made self-consistent at the one k-point (¼, ¼, ¼). Each run begins with a rough one in PBEsol, which in a charged cell gives a BRMIX warning, as it starts from neutral atoms. Every run is a single point at a structure that r²SCAN relaxed in our DFT code, in a cell that a learned potential had quenched. A defect's structure is a minimum from a search about one site. It needn't be the lowest there, nor its charge the stable one. The cell has one defect for about 100 O, and a uniform background cancels any charge. Its O are matched to the perfect film's by the least movement, which also names any vacant site, and a distance from the defect is from the nearest of that site and its H. r²SCAN and LAK are meta-GGAs, and HSE06 is a screened hybrid. A shift is a core electron's binding energy, as XPS sees it, less its element's mean in the perfect cell. An initial-state shift has no hole, and is that of the depth of r²SCAN's 1s level, for the metals too. A shift with the hole comes from the cost in total energy of taking an electron from one atom's O 1s, In 3d, Ga 2p or Zn 2p shell and out of the cell, while the valence electrons relax, without spin, and the atoms and the other core electrons are held. That cost less the 1s level's depth is set against its mean over eight O, or two atoms of that metal, drawn at random from the perfect cell, and the difference is added to the initial-state shift. A defect's cell is aligned with the perfect one on the levels of the half of the atoms that lie furthest from the defect. The atoms described are any hydroxyl's O, the nearest metal to any H on metal and, where electrons are trapped, the nearby metal or pair of metals whose spheres gain most s electrons in r²SCAN. Beside an H, those must also match the metals that hold the electrons in our DFT code. If that leaves no O or no metal, the most changed one is added, which is that within 4 Å whose 1s level the defect moves most, up or down. In, Ga and Zn count as bonded to O within 2.65, 2.35 and 2.5 Å, and to H within 2.45, 2.2 and 2.25, and H to O within 1.3.", "film's_making": "The film is modelled by 7 cubic, periodic and stoichiometric cells of 174 atoms, with no surface and no hydrogen of their own. A learned potential cooled each from a melt, at 30 K/ps from 1,900 to 700 K, at no pressure. Most compositions were cooled more slowly, but those like this one then tend to crystallise. 1 more of this film's cells was dropped for beginning to crystallise. r²SCAN relaxed the cells to zero pressure, though a cube keeps a shear stress of about 1 GPa, and aged them: it put a vacancy (neutral, and +2) or a proton at each O, or a hydride beside each metal atom, relaxed, undid that and relaxed again, and kept any form that was over 0.04 eV lower with no O–O or metal–metal bond. A wider search can still find lower ones. A sputtered or ALD film isn't made so, and its structure may differ.", "known_errors": "An initial-state shift can have the wrong sign beside a defect: in our first 450 or so defects, r²SCAN's hole added 0.4 to 1.0 eV at a hydroxyl, and took 0.3 to 1.0 eV from a metal with trapped electrons, 0.2 ± 0.1 from a hydride's metal and 0.1 ± 0.2 from an O beside a vacancy. Beside a charged defect that was alone, with no free carriers, the shifts would be roughly 0.2 eV higher for each positive charge and lower for each negative one, which can be 100% of them, and that isn't added. The few drawn atoms leave the zero of the shifts with a hole unsure by about 0.04 eV, or 8% of a shift of 0.5 eV. In five defects' cells, a cutoff of 600 eV or four k-points moved r²SCAN's shifts by at most 0.01 eV, or 2% of their mean size. Between gases, such shifts were within about 5% of those of PySCF with all electrons, though each metal had only two or three gases. No larger cell was tried, and no second code has repeated a film.", "lab_check": "Against hydroxyls' measured O 1s shifts in eight crystalline hydroxides and oxyhydroxides, r²SCAN's were 14% (0.16 eV) off on average, mostly too small, which passes our bar of 25%. LAK's and HSE06's were 12% off. In amorphous InGaZnO₄, ZnGa₂O₄ and ZnAl₂O₄, seven separations of O 1s from a metal's line, less the same in that metal's own oxide, were 92% (0.23 eV) off in r²SCAN, which misses that bar, though the sources themselves scatter by 0.1 to 0.3 eV. The shifts of metal–metal bonds in GaSe and InSe had the right sign and were 33% too small, but are too few for a test. No shift at a vacancy or a hydride was checked.", "series": "XPS shifts: single H atoms in oxygen vacancies in amorphous In–Zn oxide (In:Zn = 5:1)", "cell": {"name": "cell 3, site 164", "atoms_with_no_defect": "In60 Zn12 O102", "side_Å": 13.24, "film's_density_g/cm³": 6.63}, "charge": "+1", "hydrogen_is": "H on metal", "metals_about_the_vacant_site_in_the_perfect_film": "In2Zn", "atoms_within_4_Å_of_the_defect_or_described_below,_by_their_numbers_in_this_cell,_xyz_in_Å": "the vacant site: -0.09 -0.27 0.02; H 173: 0.00 0.00 0.00; Zn 60: 1.38 0.04 -1.06; In 38: -0.72 1.65 0.89; In 28: -0.88 -2.30 -1.16; O 110: -2.03 -2.18 0.61; O 171: -1.85 1.91 -0.88; O 78: 1.93 -1.33 1.66; O 145: 2.45 1.45 0.10; O 90: 1.02 -2.08 -1.88; O 103: 0.78 1.25 -2.48; O 126: 0.60 1.42 2.52; O 74: -1.74 -0.85 -2.46; Zn 67: 2.16 -2.49 -0.09; In 24: -0.36 -2.73 2.07; In 51: -1.28 1.30 -2.76; In 33: 2.62 0.62 2.03; O 85: 3.16 -0.96 -0.93; O 135: 0.41 -3.66 0.33; O 101: -1.30 -1.15 3.13; O 157: 0.14 3.46 0.08; O 164: -2.65 1.88 1.82", "atoms": [{"line": "O 1s of atom 90", "is": "the most changed O within 4 Å", "neighbours_(and_how_many_O_each_metal_has)": "In at 2.05 Å (5 O), In at 2.16 Å (5 O), Zn at 2.16 Å (5 O), Zn at 2.30 Å (4 O)", "from_the_defect_Å": 2.85, "in_the_perfect_film": "In at 2.08 Å (6 O), In at 2.09 Å (5 O), Zn at 2.15 Å (5 O), Zn at 2.36 Å (5 O)", "moved_from_there_Å": 0.06, "initial-state_shift_in_r²SCAN_eV": 0.06, "of_which_the_change_from_the_perfect_film_eV": 0.38, "shift_with_the_hole_eV": {"r²SCAN": -0.09, "LAK": -0.1, "HSE06": -0.07}}, {"line": "Zn 2p of atom 60", "is": "the nearest metal to an H on metal", "neighbours": "O at 1.96, 2.05, 2.12 and 2.30 Å; H at 1.74 Å; nearest metal Zn at 2.82 Å", "from_the_defect_Å": 1.74, "in_the_perfect_film": "O at 1.93, 1.97, 2.04, 2.12 and 2.36 Å; nearest metal Zn at 2.81 Å", "moved_from_there_Å": 0.08, "initial-state_shift_in_r²SCAN_eV": 0.69, "of_which_the_change_from_the_perfect_film_eV": 0.85, "shift_with_the_hole_eV": {"r²SCAN": 0.48, "LAK": 0.49, "HSE06": 0.48}}], "other_atoms_within_4_Å": {"columns": "the atom (and its neighbours), its distance from the defect in Å, its initial-state shift in r²SCAN, and the change in that from the perfect film, in eV", "rows": ["In 38 (4 O and 1 H, was 5 O) 2.00 0.37 0.49", "In 28 (5 O, was 6 O) 2.47 0.43 0.46", "O 110 (In4) 2.79 0.17 0.11", "O 171 (In4) 2.80 0.16 0.15", "O 78 (In2Zn) 2.81 0.00 0.18", "O 145 (In3Zn) 2.85 0.39 0.05", "O 103 (InZn3) 2.88 0.35 0.08", "O 126 (In4) 2.95 0.23 0.06", "O 74 (In4) 3.03 0.63 0.07", "Zn 67 (5 O) 3.16 -0.04 0.14", "In 24 (5 O) 3.22 0.42 0.01", "In 51 (5 O) 3.31 0.17 0.04", "In 33 (5 O) 3.37 0.38 0.08", "O 85 (In2Zn2) 3.44 0.16 0.06", "O 135 (In4Zn) 3.44 0.26 0.08", "O 101 (In3, was In4) 3.45 0.26 -0.05", "O 157 (In4) 3.47 -0.22 0.12", "O 164 (In3Zn) 3.72 -0.11 0.05"]}, "initial-state_shifts_in_r²SCAN_of_the_cell's_101_O": {"mean_change_from_the_perfect_film_of_the_13_within_4_Å_eV": 0.1, "greatest_eV": {"here": 0.75, "at_the_same_sites_in_the_perfect_film": 0.75}, "number_over_+0.8_eV": {"here": 0, "at_the_same_sites_in_the_perfect_film": 0}}, "rough_addition_to_the_shifts_beside_the_defect_if_it_were_alone,_with_no_background_or_free_carriers,_as_a_point_charge_in_the_film's_calculated_static_permittivity_eV": 0.16, "mean_seconds_for_one_hole_on_16_vCPUs,_with_the_last_two_starting_from_r²SCAN's_orbitals": {"the start in PBEsol": 207, "r²SCAN": 310, "LAK": 444, "HSE06": 2203}, "run_times": ["r²SCAN ground state, with core levels and field gradients, in VASP, 2 runs (174 atoms): 604 to 621 s each on 16 vCPUs (AMD EPYC).", "single points with a core hole in r²SCAN, then LAK, then HSE06, in VASP, 2 runs (174 atoms): 2,899 to 3,432 s each on 16 vCPUs (AMD EPYC).", "LAK ground state, with core levels and field gradients, in VASP (174 atoms): 688 s on 16 vCPUs (AMD EPYC).", "HSE06 ground state, with core levels and field gradients, in VASP (174 atoms): 2,937 s on 16 vCPUs (Intel Xeon)."]}